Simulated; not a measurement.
{"formula": "Sc2MgCo2", "space_group": "Immm", "property": "magnetic ground state among collinear orders", "method": {"name": "r²SCAN", "program": "dft", "known_error": "On metals of V to Ni other than oxides and halides in our tests, it told rightly whether a magnet has a net moment or is an antiferromagnet in 82 of 96, made strong magnets' net moments 14% too large on average, and gave moments to 13 of 22 that have no magnetic order. Its competing phases and elements may have used any of our builds. Put on one zero, their energies agreed within 0.13 meV per atom in nine of ten, but about one magnetic run in fifty ended in another state."}, "notes": ["The moments are spins alone, and a site's is that within a sphere whose radius is about 0.4 of its atom's shortest bond.", "r²SCAN puts the magnetic metals Cr, Fe and Co too low in energy beside many of their compounds, so one that has been made can seem unstable, most of all where that element is among its competing phases.", "Plain r²SCAN's moments in the antiferromagnetic metals that we tested were about right where the measured ones are large, but 1 to 2 μB too high where those are about 2 μB or less. Plain r²SCAN also gives moments, small or large, to many metals that have no magnetic order."], "caution": "Some of these results are doubtful; see the notes after them.", "structure": {"cell": {"a": 4.152, "b": 5.416, "c": 7.553}, "sites": [["Sc", "4i", 0, 0, 0.2925], ["Mg", "2b", 0, 0.5, 0.5], ["Co", "4g", 0, 0.2979, 0]], "relaxed_in": "r²SCAN", "starting_structure": "a calculated one from the Alexandria database"}, "values": {"magnetic_order": "antiferromagnetic", "kind_of_order_is_decided_in_this_method": true, "net_moment_μB_per_formula_unit": 0.0, "site_moments_μB": {"Co": [1.05, -1.05]}, "list_of_orders": [{"order": "the ground state's order (spins opposed in all of the Co–Co pairs at 3.17 Å, all at 4.20 Å, half at 4.30 Å and none at 7.46 Å)", "energy_meV_per_magnetic_atom": -33}, {"order": "spins opposed in all of the Co–Co pairs at 3.17 Å, all at 4.20 Å, half at 4.30 Å and all at 7.46 Å", "energy_meV_per_magnetic_atom": -32}, {"order": "spins opposed in none of the Co–Co pairs at 3.17 Å, none at 4.20 Å, all at 4.30 Å and none at 7.46 Å", "energy_meV_per_magnetic_atom": -21}, {"order": "spins opposed in none of the Co–Co pairs at 3.17 Å, all at 4.20 Å, half at 4.30 Å and all at 7.46 Å", "energy_meV_per_magnetic_atom": -17.5}, {"order": "parallel spins", "energy_meV_per_magnetic_atom": 0}]}, "ground_state": {"method": "r²SCAN", "program": "dft", "energy_above_hull_meV_per_atom": 137}, "notes_on_the_results": {"notes": ["By their coarse meshes of k-points, the list's energies can be several meV off.", "Spins are parallel out to 2.19 Å, and opposed in all of the Co–Co pairs at 3.23 Å and in all at 4.15 Å. The spins form (110) layers 1.3 to 2.0 Å apart, two up and two down.", "This is the lowest state found from 12 collinear starts. The list's distances and energies, per Co, are from rougher runs with fewer k-points, on the structure relaxed from parallel spins. With the two compared states relaxed and with the full k-points, this state lies 37 meV per Co below parallel spins. The list leaves out further states, from +14.5 up.", "In its magnetic order, a distortion strains the crystal by up to 0.2%, which is averaged out in the structure that is given."]}}